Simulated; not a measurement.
{"formula": "RuSeS", "space_group": "P2_13", "property": "surface energy and band edges", "of": {"face": "(1 1 0)", "termination": "S, with Ru2SeS at 1.09 Å beneath it as cut"}, "method": {"name": "r²SCAN on a slab, with HSE06 for the band edges that are marked so", "program": "dft", "known_error": "In our tests on ten faces, ionisation energies were on average 0.4 eV off in HSE06 and 0.8 in r²SCAN, and up to 1.1 and 1.7 too low (MgO), and seven faces' affinities 0.3 and 0.4 eV off on average, and up to 0.9 and 1.2; the surface energy is untested."}, "notes": ["The band edges are the crystal's own, and leave out the face's states in the gap.", "The cut isn't flat, but goes round some atoms.", "The cut breaks 8.4 Ru–S (2.38 Å), 4.2 Ru–Se (2.46 Å) and 4.2 Se–S (2.34 Å) bonds per nm², for the two new faces together.", "The slab is bare and stoichiometric. A learned potential (PET-OMat) chose its cut and starting positions, from which r²SCAN relaxed it, with its middle held. A reconstruction may have been missed."], "values": {"surface_energy_J_per_m2": 1.42, "ionisation_energy_eV": 5.46, "electron_affinity_eV": 4.82, "ionisation_energy_hse06_eV": 5.89, "electron_affinity_hse06_eV": 4.45, "gap_at_face_eV": 0.16, "filled_surface_states_above_valence_top_eV": 0.24, "empty_surface_states_below_conduction_bottom_eV": 0.25, "tensile_surface_stress_averaged_over_directions_N_per_m": 0.1, "outer_atoms_move_out_from_slab_middle_A": {"S": -0.19}}, "structure": {"cell": {"a": 5.804}, "sites": [["Ru", "4a", 0.008, 0.008, 0.008], ["Se", "4a", 0.3821, 0.3821, 0.3821], ["S", "4a", 0.6151, 0.6151, 0.6151]], "relaxed_in": "r²SCAN", "starting_structure": "a calculated one from the Materials Project", "slab": {"atoms": 60, "thickness_A": 20.5, "surface_cell": {"a": 5.8, "b": 8.21, "gamma": 90.0}}}, "ground_state": {"method": "r²SCAN", "program": "dft", "energy_above_hull_meV_per_atom": 18, "magnetic_order": "none"}, "notes_on_the_results": {"notes": ["The band edges in HSE06 rest on its gap for the crystal, of 1.44 eV. In our tests on eight semiconductors of Ru or Ir, HSE06's gaps were 0.3 eV wider than measured on average, and r²SCAN's were the nearer in six.", "The remaining notes are on the crystal's structure and ground state.", "At its size, the gap in r²SCAN is typically 20 to 40% too narrow, by our tests, and can be under half the real one."]}, "run_times": {"this_property": ["The learned potential PET-OMat, first guess at the structure, which DFT may not use (12 atoms): 7 s on 4 vCPUs (Intel Xeon).", "The learned potential PET-OMat, screening and relaxations of candidate slabs, 3 runs (at most 128 atoms): from 44 s (1 face) to 2.3 min (8 faces) on 16 vCPUs (Intel Xeon), summing to 4.5 min.", "r²SCAN relaxation in a fixed cell, 2 runs (cell with vacuum): 1.7 min (24 atoms, 16 k-points, 6 steps) and 6.2 min (36 atoms, 12 k-points, 7 steps) on 4 vCPUs.", "r²SCAN relaxation in a fixed cell, 5 runs (cell with vacuum): from 29 s (36 atoms, 16 k-points, 4 steps) to 70 s (72 atoms, 25 k-points, 5 steps) on 16 vCPUs (AMD EPYC), summing to 3.9 min.", "r²SCAN single point, 9 runs: from 17 s (24 atoms, 9 k-points, cell with vacuum) to 4.9 min (12 atoms, 980 k-points) on 4 vCPUs, summing to 11 min.", "r²SCAN single point, 10 runs: from 16 s (48 atoms, 9 k-points, cell with vacuum) to 17 min (144 atoms, 28 k-points, cell with vacuum) on 16 vCPUs, summing to 27 min.", "r²SCAN single point with band energies, 2 runs (cell with vacuum): 50 s (36 atoms, 25 k-points, bands at 28 k-points) and 1.8 min (60 atoms, 20 k-points, bands at 22 k-points) on 16 vCPUs (AMD EPYC).", "r²SCAN single point with band energies (12 atoms, 5×5×5 k-mesh, bands at 1 k-point): 11 s on 4 vCPUs (Intel Xeon).", "HSE06 single point with band energies (12 atoms, 5×5×5 k-mesh, bands at 1 k-point): 29 s on 16 vCPUs (AMD EPYC).", "HSE06 single point, 3 runs (cell with vacuum): from 35 s (24 atoms, 9 k-points) to 3.1 min (48 atoms, 9 k-points) on 16 vCPUs (AMD EPYC), summing to 4.9 min.", "Together these used 13 vCPU-hours.", "These runs were for 4 cuts of its faces together."]}}